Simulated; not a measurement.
{"material": "amorphous BTbO₃ on GaAs", "family": "amorphous insulators on silicon, germanium and other cubic channels", "design": {"channel": "GaAs", "host": "B", "guest": "Tb", "share": 0.5, "nitrogen": 0}, "what": "one periodic stack of amorphous BTbO₃ and GaAs(001), with two interfaces", "formula": "Ga48Tb28As40B28O96", "method": "A stack is periodic, with two abrupt interfaces on GaAs(001), and has no native oxide, interlayer, hydrogen or fixed charge. Both of the channel's faces end in Ga. The insulator has just enough extra anions to take the electrons of the faces' cut bonds. The insulator was melted and quenched between the faces by the learned potential PET-MAD, with every mass set to 25 u, under restraints that keep the channel whole, its back bonds free of anions, the anions apart and the film unpolarised. Then r²SCAN relaxed it for up to about eight steps at one k-point, with the channel's inner planes held, and lined up the two sides by the potentials at their atoms. The insulator's edges are medians over 6 cells of the glass alone, which PET-MAD quenched and r²SCAN relaxed. They are from PBE0 with 1/ε∞ of exact exchange, in one snapshot of PET-MAD's zero-point and 300 K vibrations. The channel's edges are HSE06's at r²SCAN's lattice, with the valence edge raised as spin–orbit coupling raises r²SCAN's. The code is our DFT code, but for the channel's lattice and spin–orbit shift and the glass's ε∞, which are VASP's.", "check_against_measurements": {"summary": "This method failed its check, against internal photoemission from one group on 12 channels and photoemission from seven groups on silicon. Between channels, a change in the insulator's conduction edge over the channel's valence edge was 0.68 eV off (root mean square), where 0.5 was allowed and predicting no change gives 0.70. A change of insulator was 0.69 eV off for electrons, against 0.64, and 0.87 for holes, against 0.92. Without silica, both were about twice as far off as predicting no change. Against internal photoemission, the conduction edges of insulators other than silica lay 0.5 eV too low on silicon, on average, and 0.5 eV too high on germanium. Barriers for holes were 0.7 eV too high on average, and Al₂O₃'s and HfO₂'s on silicon 0.9 to 2.3 eV too high. Nine of the alloy channels weren't compared, SiGe among them. The channel's gap, which the barrier for electrons subtracts, is unchecked, as are the density, the permittivity and the bonds.", "properties": {}}, "known_limit": "Where our DFT code holds a lanthanide's 4f shell in the core, it uses pslibrary's PAW files with an added f projector. That projector was set by agreement with VASP, so a repeat in VASP isn't wholly independent.", "caveats": ["The potential feels no long-range field, and it sets where the ions near the interface end up, and so the interface's dipole. Melting eight pairs again in r²SCAN moved their mean barriers by up to 0.7 eV, and the standard errors leave that out.", "A stack has a gap if r²SCAN gives it over 0.3 eV at its one k-point. The others are averaged in, and the mean is unsound if they are the majority.", "The learned potential treated Tb as Y. DFT has Tb with its 4f shell in the core, so the edges leave out any 4f levels.", "By our own rule, a cell is partly crystallised if its cations' strongest Bragg peak is over half a perfect crystal's. Glassy ones have 0.15 to 0.4 of it, and some lie between.", "The hybrid's gaps of these glasses can miss those of real films by about 2 eV either way. Silica's is 9.9 eV against a measured 8.9 (Afanas'ev and Stesmans, 2000)."], "this_stack": {"electron_barrier_ev": 2.541, "hole_barrier_ev": 3.385, "r2scan_gap_at_one_k_point_ev": 1.866}, "mean_of_all_stacks": {"electron_barrier_ev": 2.703, "hole_barrier_ev": 3.222, "percent_with_a_gap": 100.0}, "partly_crystallised": false, "strongest_bragg_peak_of_the_cations": 0.121, "mean_atom_of_the_channel_faces": {"bonds_to_insulator_anions": 2.0, "bonds_to_insulator_cations": 0.0, "bonds_along_the_face": 0.0, "share_with_under_four_bonds": 0.0}, "largest_force_left_ev_angstrom": 0.336, "quench_ps": 13.8, "structure_from_learned_potential": {"lattice_angstrom": [[11.336, 0.0, 0.0], [0.0, 11.336, 0.0], [0.0, 0.0, 32.577]], "sites_fractional": [["Ga", 0.0466, 0.0389, 0.44], ["Ga", 0.2481, 0.2512, 0.4348], ["Ga", 0.0138, 0.518, 0.4311], ["Ga", 0.2349, 0.7409, 0.4344], ["Ga", 0.527, 0.0303, 0.4363], ["Ga", 0.7301, 0.2492, 0.4317], ["Ga", 0.5398, 0.5145, 0.4409], ["Ga", 0.7443, 0.7266, 0.4391], ["As", 0.1251, 0.3745, 0.3914], ["As", 0.3846, 0.1342, 0.3925], ["As", 0.1295, 0.886, 0.3924], ["As", 0.3867, 0.6264, 0.3979], ["As", 0.6228, 0.3814, 0.3887], ["As", 0.8846, 0.1297, 0.3971], ["As", 0.6283, 0.8723, 0.3967], ["As", 0.8732, 0.6264, 0.3892], ["Ga", 0.9993, 0.2501, 0.3484], ["Ga", 0.2559, 0.005, 0.3488], ["Ga", 0.0023, 0.7555, 0.3488], ["Ga", 0.2566, 0.5036, 0.3504], ["Ga", 0.5017, 0.2536, 0.3465], ["Ga", 0.7557, 0.9977, 0.3517], ["Ga", 0.5016, 0.7536, 0.3505], ["Ga", 0.7526, 0.5019, 0.3466], ["As", 0.125, 0.125, 0.3045], ["As", 0.375, 0.375, 0.3045], ["As", 0.125, 0.625, 0.3045], ["As", 0.375, 0.875, 0.3045], ["As", 0.625, 0.125, 0.3045], ["As", 0.875, 0.375, 0.3045], ["As", 0.625, 0.625, 0.3045], ["As", 0.875, 0.875, 0.3045], ["Ga", 0.0, 0.0, 0.261], ["Ga", 0.25, 0.25, 0.261], ["Ga", 0.0, 0.5, 0.261], ["Ga", 0.25, 0.75, 0.261], ["Ga", 0.5, 0.0, 0.261], ["Ga", 0.75, 0.25, 0.261], ["Ga", 0.5, 0.5, 0.261], ["Ga", 0.75, 0.75, 0.261], ["As", 0.125, 0.375, 0.2175], ["As", 0.375, 0.125, 0.2175], ["As", 0.125, 0.875, 0.2175], ["As", 0.375, 0.625, 0.2175], ["As", 0.625, 0.375, 0.2175], ["As", 0.875, 0.125, 0.2175], ["As", 0.625, 0.875, 0.2175], ["As", 0.875, 0.625, 0.2175], ["Ga", 0.0, 0.25, 0.174], ["Ga", 0.25, 0.0, 0.174], ["Ga", 0.0, 0.75, 0.174], ["Ga", 0.25, 0.5, 0.174], ["Ga", 0.5, 0.25, 0.174], ["Ga", 0.75, 0.0, 0.174], ["Ga", 0.5, 0.75, 0.174], ["Ga", 0.75, 0.5, 0.174], ["As", 0.125, 0.125, 0.1305], ["As", 0.375, 0.375, 0.1305], ["As", 0.125, 0.625, 0.1305], ["As", 0.375, 0.875, 0.1305], ["As", 0.625, 0.125, 0.1305], ["As", 0.875, 0.375, 0.1305], ["As", 0.625, 0.625, 0.1305], ["As", 0.875, 0.875, 0.1305], ["Ga", 0.9973, 0.0018, 0.0857], ["Ga", 0.2419, 0.2583, 0.09], ["Ga", 0.9973, 0.5034, 0.0858], ["Ga", 0.2422, 0.7524, 0.0858], ["Ga", 0.5038, 0.999, 0.0878], ["Ga", 0.7512, 0.2525, 0.0846], ["Ga", 0.4959, 0.5084, 0.0858], ["Ga", 0.7445, 0.7532, 0.0858], ["As", 0.1205, 0.3734, 0.0422], ["As", 0.3746, 0.1368, 0.0531], ["As", 0.1233, 0.8825, 0.0402], ["As", 0.3567, 0.6237, 0.0406], ["As", 0.6262, 0.388, 0.0418], ["As", 0.8799, 0.1272, 0.039], ["As", 0.6142, 0.8714, 0.0406], ["As", 0.8821, 0.641, 0.0418], ["Ga", 0.0549, 0.2085, 0.9981], ["Ga", 0.2648, 0.0163, 0.0057], ["Ga", 0.9745, 0.7919, 0.994], ["Ga", 0.2458, 0.4804, 0.9938], ["Ga", 0.4623, 0.2852, 0.0092], ["Ga", 0.7514, 0.9924, 0.9994], ["Ga", 0.4408, 0.7815, 0.9995], ["Ga", 0.7593, 0.5158, 0.0008], ["O", 0.1024, 0.1817, 0.6936], ["B", 0.7143, 0.6712, 0.929], ["B", 0.4789, 0.7584, 0.711], ["O", 0.2079, 0.6472, 0.8686], ["Tb", 0.7836, 0.4888, 0.5177], ["B", 0.7528, 0.1363, 0.7745], ["B", 0.4644, 0.9766, 0.67], ["O", 0.9746, 0.5057, 0.487], ["O", 0.3979, 0.8777, 0.8688], ["O", 0.2374, 0.846, 0.5568], ["B", 0.6029, 0.5893, 0.7957], ["O", 0.6641, 0.1175, 0.6382], ["O", 0.4405, 0.9452, 0.6305], ["O", 0.2819, 0.36, 0.4766], ["Tb", 0.3668, 0.5974, 0.9111], ["B", 0.0145, 0.7148, 0.8232], ["O", 0.242, 0.245, 0.61], ["O", 0.6411, 0.1284, 0.4578], ["O", 0.6191, 0.3732, 0.8532], ["O", 0.9731, 0.7632, 0.8586], ["B", 0.1792, 0.6005, 0.6373], ["O", 0.9952, 0.2886, 0.8146], ["B", 0.9566, 0.9582, 0.5238], ["O", 0.4938, 0.2908, 0.6431], ["Tb", 0.326, 0.0441, 0.8397], ["B", 0.9761, 0.3159, 0.5548], ["Tb", 0.5068, 0.9141, 0.9222], ["B", 0.8204, 0.0818, 0.879], ["O", 0.8385, 0.7954, 0.4771], ["O", 0.6205, 0.6558, 0.5509], ["O", 0.9792, 0.8649, 0.5504], ["O", 0.4952, 0.5672, 0.6031], ["O", 0.3383, 0.4202, 0.5411], ["O", 0.1996, 0.5386, 0.944], ["Tb", 0.5287, 0.0838, 0.7449], ["O", 0.5928, 0.0026, 0.5417], ["Tb", 0.3765, 0.4031, 0.606], ["O", 0.5875, 0.8193, 0.5092], ["O", 0.2487, 0.8097, 0.4871], ["O", 0.3068, 0.1776, 0.7756], ["O", 0.812, 0.2009, 0.8722], ["O", 0.7326, 0.0929, 0.7368], ["B", 0.5147, 0.398, 0.8743], ["O", 0.6619, 0.2023, 0.7912], ["B", 0.9355, 0.3699, 0.9412], ["O", 0.1094, 0.645, 0.445], ["O", 0.8204, 0.7382, 0.7255], ["O", 0.7463, 0.8567, 0.6101], ["B", 0.8189, 0.6347, 0.7387], ["O", 0.8544, 0.303, 0.558], ["O", 0.8639, 0.1307, 0.7931], ["B", 0.8256, 0.8878, 0.6382], ["O", 0.0562, 0.4398, 0.7007], ["O", 0.34, 0.1277, 0.5597], ["Tb", 0.7215, 0.4364, 0.9078], ["O", 0.7989, 0.6256, 0.9029], ["O", 0.3551, 0.3669, 0.9762], ["Tb", 0.0223, 0.4573, 0.7708], ["Tb", 0.2421, 0.0071, 0.5153], ["B", 0.5966, 0.5622, 0.5805], ["O", 0.8664, 0.6454, 0.5421], ["O", 0.2264, 0.49, 0.6343], ["O", 0.6768, 0.7852, 0.9237], ["O", 0.9453, 0.4156, 0.902], ["O", 0.3796, 0.9278, 0.9792], ["Tb", 0.8605, 0.8528, 0.9047], ["Tb", 0.9139, 0.13, 0.7024], ["O", 0.2702, 0.7481, 0.8052], ["O", 0.4203, 0.325, 0.8724], ["B", 0.6808, 0.0232, 0.6619], ["O", 0.1852, 0.131, 0.9752], ["O", 0.4795, 0.4418, 0.4868], ["B", 0.1814, 0.8312, 0.7956], ["O", 0.0428, 0.2751, 0.5235], ["Tb", 0.7389, 0.307, 0.6162], ["Tb", 0.3354, 0.2221, 0.9229], ["Tb", 0.1921, 0.0323, 0.7185], ["O", 0.9385, 0.8482, 0.6426], ["B", 0.5362, 0.7308, 0.5337], ["B", 0.9156, 0.2409, 0.7888], ["Tb", 0.1105, 0.8796, 0.6098], ["O", 0.8991, 0.2527, 0.6496], ["O", 0.4635, 0.7163, 0.6759], ["O", 0.8826, 0.3022, 0.7535], ["B", 0.062, 0.558, 0.6979], ["O", 0.6567, 0.0548, 0.9573], ["O", 0.1816, 0.1193, 0.4593], ["Tb", 0.4016, 0.7505, 0.6113], ["O", 0.007, 0.274, 0.9481], ["B", 0.6039, 0.1647, 0.951], ["Tb", 0.007, 0.8097, 0.7065], ["Tb", 0.0812, 0.3196, 0.6464], ["Tb", 0.6106, 0.1741, 0.8594], ["O", 0.2232, 0.6979, 0.6189], ["B", 0.2319, 0.7585, 0.5265], ["O", 0.6619, 0.369, 0.6785], ["O", 0.6312, 0.6819, 0.8146], ["O", 0.4001, 0.6361, 0.8431], ["O", 0.0475, 0.6242, 0.7323], ["O", 0.6751, 0.5912, 0.9593], ["Tb", 0.7747, 0.8135, 0.5461], ["O", 0.4925, 0.012, 0.8047], ["O", 0.4917, 0.178, 0.9675], ["Tb", 0.1393, 0.4428, 0.5246], ["O", 0.0668, 0.7928, 0.7942], ["O", 0.2041, 0.1619, 0.8765], ["O", 0.6244, 0.2353, 0.5664], ["O", 0.3906, 0.0174, 0.6994], ["O", 0.5265, 0.2639, 0.7174], ["Tb", 0.0171, 0.2125, 0.8786], ["O", 0.1772, 0.6517, 0.531], ["O", 0.6798, 0.4779, 0.5808], ["O", 0.454, 0.9759, 0.4864], ["B", 0.5403, 0.9365, 0.5126], ["O", 0.1563, 0.0608, 0.5829], ["O", 0.0794, 0.6206, 0.6616], ["Tb", 0.4757, 0.8075, 0.8145], ["O", 0.0113, 0.5949, 0.8193], ["O", 0.2078, 0.3776, 0.777], ["O", 0.4261, 0.7347, 0.5454], ["O", 0.7937, 0.9767, 0.6676], ["O", 0.9985, 0.7384, 0.9423], ["O", 0.7651, 0.3242, 0.4796], ["O", 0.5745, 0.5016, 0.774], ["O", 0.5854, 0.9741, 0.6837], ["O", 0.0415, 0.9742, 0.4936], ["Tb", 0.0002, 0.7077, 0.5005], ["O", 0.22, 0.9411, 0.7872], ["Tb", 0.0357, 0.604, 0.8982], ["B", 0.3737, 0.4056, 0.5008], ["O", 0.454, 0.0923, 0.8923], ["B", 0.2419, 0.1466, 0.5858], ["O", 0.1633, 0.8907, 0.6741], ["O", 0.6482, 0.2518, 0.9274], ["O", 0.8616, 0.8989, 0.974], ["O", 0.7249, 0.0073, 0.8748], ["O", 0.4472, 0.7324, 0.946], ["B", 0.5559, 0.306, 0.679], ["B", 0.2585, 0.2794, 0.7764], ["O", 0.4914, 0.8021, 0.7462], ["O", 0.0076, 0.9832, 0.7293], ["O", 0.5255, 0.4875, 0.9026], ["O", 0.93, 0.0374, 0.8901], ["B", 0.2865, 0.6721, 0.8387], ["O", 0.8516, 0.0127, 0.5267], ["O", 0.0331, 0.3955, 0.5815], ["Tb", 0.7356, 0.1683, 0.5195], ["Tb", 0.6863, 0.3659, 0.746], ["Tb", 0.5134, 0.1089, 0.5922], ["O", 0.8477, 0.409, 0.9666], ["O", 0.8156, 0.5284, 0.7514], ["O", 0.6683, 0.5948, 0.4635]]}, "structure_after_r2scan": {"lattice_angstrom": [[11.336, 0.0, 0.0], [0.0, 11.336, 0.0], [0.0, 0.0, 32.577]], "sites_fractional": [["Ga", 0.045, 0.0288, 0.439], ["Ga", 0.2437, 0.2383, 0.4329], ["Ga", 0.0076, 0.5118, 0.4293], ["Ga", 0.2311, 0.7324, 0.4339], ["Ga", 0.5299, 0.0288, 0.4363], ["Ga", 0.7249, 0.2441, 0.4285], ["Ga", 0.5299, 0.5082, 0.4379], ["Ga", 0.7381, 0.7188, 0.4361], ["As", 0.1223, 0.368, 0.3909], ["As", 0.3854, 0.1285, 0.3922], ["As", 0.1294, 0.8809, 0.3918], ["As", 0.382, 0.6221, 0.3965], ["As", 0.6173, 0.3767, 0.3867], ["As", 0.8832, 0.1243, 0.3965], ["As", 0.626, 0.8698, 0.3961], ["As", 0.8701, 0.6217, 0.3876], ["Ga", 0.9965, 0.2468, 0.3479], ["Ga", 0.2549, 0.0023, 0.3484], ["Ga", 0.0007, 0.7528, 0.3486], ["Ga", 0.2531, 0.4999, 0.35], ["Ga", 0.4977, 0.2495, 0.3455], ["Ga", 0.7535, 0.9953, 0.3514], ["Ga", 0.4992, 0.7514, 0.3501], ["Ga", 0.7489, 0.498, 0.3458], ["As", 0.125, 0.125, 0.3045], ["As", 0.375, 0.375, 0.3045], ["As", 0.125, 0.625, 0.3045], ["As", 0.375, 0.875, 0.3045], ["As", 0.625, 0.125, 0.3045], ["As", 0.875, 0.375, 0.3045], ["As", 0.625, 0.625, 0.3045], ["As", 0.875, 0.875, 0.3045], ["Ga", 0.0, 0.0, 0.261], ["Ga", 0.25, 0.25, 0.261], ["Ga", 0.0, 0.5, 0.261], ["Ga", 0.25, 0.75, 0.261], ["Ga", 0.5, 0.0, 0.261], ["Ga", 0.75, 0.25, 0.261], ["Ga", 0.5, 0.5, 0.261], ["Ga", 0.75, 0.75, 0.261], ["As", 0.125, 0.375, 0.2175], ["As", 0.375, 0.125, 0.2175], ["As", 0.125, 0.875, 0.2175], ["As", 0.375, 0.625, 0.2175], ["As", 0.625, 0.375, 0.2175], ["As", 0.875, 0.125, 0.2175], ["As", 0.625, 0.875, 0.2175], ["As", 0.875, 0.625, 0.2175], ["Ga", 0.0, 0.25, 0.174], ["Ga", 0.25, 0.0, 0.174], ["Ga", 0.0, 0.75, 0.174], ["Ga", 0.25, 0.5, 0.174], ["Ga", 0.5, 0.25, 0.174], ["Ga", 0.75, 0.0, 0.174], ["Ga", 0.5, 0.75, 0.174], ["Ga", 0.75, 0.5, 0.174], ["As", 0.125, 0.125, 0.1305], ["As", 0.375, 0.375, 0.1305], ["As", 0.125, 0.625, 0.1305], ["As", 0.375, 0.875, 0.1305], ["As", 0.625, 0.125, 0.1305], ["As", 0.875, 0.375, 0.1305], ["As", 0.625, 0.625, 0.1305], ["As", 0.875, 0.875, 0.1305], ["Ga", 0.9996, 0.9991, 0.0861], ["Ga", 0.2435, 0.2564, 0.0898], ["Ga", 0.9996, 0.5008, 0.0858], ["Ga", 0.2449, 0.7487, 0.0861], ["Ga", 0.5064, 0.9966, 0.0879], ["Ga", 0.7537, 0.2488, 0.0851], ["Ga", 0.4983, 0.5047, 0.086], ["Ga", 0.7469, 0.7506, 0.0858], ["As", 0.1215, 0.3691, 0.0413], ["As", 0.3755, 0.1321, 0.0533], ["As", 0.1258, 0.8775, 0.0409], ["As", 0.358, 0.6163, 0.041], ["As", 0.6268, 0.3801, 0.042], ["As", 0.8833, 0.1237, 0.0393], ["As", 0.617, 0.8681, 0.0406], ["As", 0.8841, 0.6362, 0.0417], ["Ga", 0.0585, 0.2, 0.9984], ["Ga", 0.2684, 0.0086, 0.0062], ["Ga", 0.9799, 0.7846, 0.9945], ["Ga", 0.2499, 0.472, 0.9928], ["Ga", 0.4635, 0.2775, 0.0088], ["Ga", 0.7595, 0.9854, 0.0002], ["Ga", 0.4448, 0.7742, 0.0014], ["Ga", 0.7637, 0.5035, 0.0027], ["O", 0.081, 0.1637, 0.692], ["B", 0.7192, 0.6594, 0.9323], ["B", 0.4328, 0.714, 0.7102], ["O", 0.2053, 0.6462, 0.8697], ["Tb", 0.7601, 0.4864, 0.5141], ["B", 0.7268, 0.1198, 0.7738], ["B", 0.4494, 0.9481, 0.6697], ["O", 0.9686, 0.4972, 0.4853], ["O", 0.4182, 0.8492, 0.8723], ["O", 0.2522, 0.818, 0.5581], ["B", 0.5943, 0.5668, 0.7962], ["O", 0.6357, 0.1005, 0.6415], ["O", 0.4352, 0.9137, 0.63], ["O", 0.276, 0.3512, 0.4736], ["Tb", 0.37, 0.5981, 0.9103], ["B", 0.0141, 0.6904, 0.8225], ["O", 0.2339, 0.2171, 0.6092], ["O", 0.6458, 0.1236, 0.4581], ["O", 0.6269, 0.3653, 0.8531], ["O", 0.9767, 0.7427, 0.8578], ["B", 0.1595, 0.5765, 0.636], ["O", 0.9844, 0.2575, 0.8129], ["B", 0.9521, 0.9394, 0.5213], ["O", 0.5005, 0.2982, 0.6401], ["Tb", 0.3159, 0.9988, 0.8462], ["B", 0.9567, 0.3148, 0.5533], ["Tb", 0.5223, 0.903, 0.9253], ["B", 0.8132, 0.0619, 0.8779], ["O", 0.8266, 0.7852, 0.4762], ["O", 0.5818, 0.638, 0.5442], ["O", 0.9728, 0.8477, 0.5486], ["O", 0.4727, 0.5519, 0.6007], ["O", 0.3329, 0.3982, 0.539], ["O", 0.2036, 0.5273, 0.9423], ["Tb", 0.4926, 0.0792, 0.7423], ["O", 0.5621, 0.9036, 0.5398], ["Tb", 0.3591, 0.3796, 0.6049], ["O", 0.5108, 0.7655, 0.4905], ["O", 0.2478, 0.7899, 0.4875], ["O", 0.2996, 0.1665, 0.7563], ["O", 0.8053, 0.1814, 0.8721], ["O", 0.7049, 0.0894, 0.7345], ["B", 0.5208, 0.3893, 0.8735], ["O", 0.6371, 0.183, 0.7923], ["B", 0.9369, 0.3554, 0.9412], ["O", 0.1023, 0.6393, 0.4429], ["O", 0.7925, 0.7097, 0.721], ["O", 0.7228, 0.8748, 0.6045], ["B", 0.8011, 0.6108, 0.7375], ["O", 0.836, 0.3275, 0.5591], ["O", 0.8376, 0.1089, 0.7922], ["B", 0.8047, 0.8859, 0.6338], ["O", 0.0265, 0.4187, 0.6974], ["O", 0.3471, 0.0953, 0.563], ["Tb", 0.7256, 0.4286, 0.9089], ["O", 0.8052, 0.618, 0.9057], ["O", 0.3581, 0.3579, 0.9753], ["Tb", 0.0048, 0.4352, 0.7686], ["Tb", 0.2397, 0.9806, 0.5143], ["B", 0.5648, 0.5419, 0.5745], ["O", 0.8475, 0.6367, 0.5408], ["O", 0.209, 0.4667, 0.6349], ["O", 0.6845, 0.7742, 0.9287], ["O", 0.9427, 0.3989, 0.9014], ["O", 0.383, 0.9192, 0.9803], ["Tb", 0.866, 0.8344, 0.9054], ["Tb", 0.891, 0.1171, 0.7003], ["O", 0.2664, 0.7765, 0.8141], ["O", 0.4344, 0.3059, 0.8735], ["B", 0.6594, 0.0064, 0.6648], ["O", 0.1884, 0.1224, 0.9751], ["O", 0.4722, 0.4363, 0.4847], ["B", 0.1642, 0.8318, 0.7968], ["O", 0.9951, 0.2544, 0.5201], ["Tb", 0.7159, 0.2859, 0.6139], ["Tb", 0.3347, 0.2064, 0.9232], ["Tb", 0.1688, 0.0117, 0.7171], ["O", 0.9132, 0.8353, 0.6365], ["B", 0.4877, 0.6846, 0.5214], ["B", 0.8992, 0.2143, 0.7884], ["Tb", 0.0981, 0.8543, 0.6065], ["O", 0.8838, 0.2273, 0.643], ["O", 0.4134, 0.6865, 0.6735], ["O", 0.8674, 0.2803, 0.7536], ["B", 0.0328, 0.5371, 0.6945], ["O", 0.6654, 0.0505, 0.9582], ["O", 0.1775, 0.1096, 0.4596], ["Tb", 0.3818, 0.7294, 0.6063], ["O", 0.0071, 0.2586, 0.9476], ["B", 0.6095, 0.1586, 0.9527], ["Tb", 0.9766, 0.7922, 0.7012], ["Tb", 0.066, 0.297, 0.6435], ["Tb", 0.6041, 0.1667, 0.8621], ["O", 0.2033, 0.6732, 0.6171], ["B", 0.2546, 0.7203, 0.5263], ["O", 0.6663, 0.3498, 0.6801], ["O", 0.6333, 0.6579, 0.8137], ["O", 0.389, 0.6261, 0.8382], ["O", 0.0159, 0.6042, 0.7286], ["O", 0.6778, 0.5751, 0.9604], ["Tb", 0.7559, 0.8044, 0.5419], ["O", 0.4638, 0.9886, 0.8007], ["O", 0.4956, 0.1671, 0.968], ["Tb", 0.1304, 0.4278, 0.5195], ["O", 0.0646, 0.7653, 0.792], ["O", 0.2023, 0.1395, 0.8778], ["O", 0.6491, 0.1755, 0.5617], ["O", 0.3683, 0.9869, 0.6969], ["O", 0.509, 0.2624, 0.7149], ["Tb", 0.0131, 0.1929, 0.8784], ["O", 0.1677, 0.628, 0.5292], ["O", 0.6436, 0.4548, 0.5727], ["O", 0.4422, 0.9678, 0.4829], ["B", 0.5039, 0.8825, 0.5039], ["O", 0.1559, 0.0338, 0.58], ["O", 0.0557, 0.5983, 0.6582], ["Tb", 0.4842, 0.7913, 0.8129], ["O", 0.0092, 0.5704, 0.8187], ["O", 0.193, 0.3594, 0.7675], ["O", 0.3765, 0.6647, 0.5344], ["O", 0.7747, 0.9618, 0.6678], ["O", 0.0064, 0.7297, 0.9428], ["O", 0.7658, 0.3285, 0.4738], ["O", 0.5566, 0.4819, 0.775], ["O", 0.567, 0.9521, 0.6864], ["O", 0.0382, 0.9557, 0.4916], ["Tb", 0.9953, 0.6946, 0.5005], ["O", 0.1838, 0.9451, 0.7869], ["Tb", 0.0388, 0.5888, 0.9001], ["B", 0.3681, 0.3934, 0.4985], ["O", 0.4488, 0.0722, 0.8935], ["B", 0.244, 0.117, 0.586], ["O", 0.1375, 0.8695, 0.6717], ["O", 0.6514, 0.248, 0.9293], ["O", 0.8694, 0.8927, 0.9743], ["O", 0.7159, 0.9891, 0.8757], ["O", 0.4546, 0.7233, 0.9484], ["B", 0.5529, 0.3017, 0.6779], ["B", 0.2474, 0.2646, 0.7616], ["O", 0.4532, 0.7445, 0.7465], ["O", 0.981, 0.9644, 0.726], ["O", 0.5254, 0.4843, 0.8994], ["O", 0.9254, 0.0177, 0.8866], ["B", 0.2806, 0.6761, 0.8396], ["O", 0.8467, 0.9935, 0.5235], ["O", 0.0363, 0.377, 0.5774], ["Tb", 0.7817, 0.1757, 0.5145], ["Tb", 0.6707, 0.3461, 0.7476], ["Tb", 0.5294, 0.0464, 0.5843], ["O", 0.8546, 0.4001, 0.9676], ["O", 0.8008, 0.5077, 0.7536], ["O", 0.6604, 0.5865, 0.4596]]}, "definitions": "The barrier for holes is the channel's valence edge less the insulator's, and that for electrons is the insulator's conduction edge less the channel's. By our own rule, the glass's valence edge passes over one filled level for every 20 anions, which in oxides usually puts it 0.2 to 0.7 eV under the highest, and with nitrogen can put it further. Its conduction edge passes over up to as many empty levels that are spread over fewer than ten atoms.", "run_times": ["r²SCAN and HSE06 on the channel's crystal in our DFT code (8 atoms): 46 s on 16 vCPUs (Intel Xeon).", "melt, quench and vibrations of the glass with PET-MAD, 6 runs (110 atoms): 1,417 to 1,731 s each on 4 vCPUs (Intel Xeon).", "r²SCAN relaxation of the glass in our DFT code, 6 runs (110 atoms): 133 to 554 s each on 16 vCPUs (AMD EPYC, Intel Xeon).", "levels of the glass in our DFT code, once with HSE06 and twice with dielectric-dependent PBE0, 6 runs (110 atoms): 217 to 412 s each on 16 vCPUs (AMD EPYC).", "melt and quench of the insulator on the channel with PET-MAD, 10 runs (240 atoms): 623 to 1,440 s each on 16 vCPUs (AMD EPYC, Intel Xeon).", "r²SCAN relaxation of the stack in our DFT code, 10 runs (240 atoms): 239 to 449 s each on 16 vCPUs (AMD EPYC)."]}